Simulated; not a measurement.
{"formula": "SrTiN2", "space_group": "P4/nmm", "property": "dielectric response", "method": {"name": "r²SCAN perturbation theory, at 0 K", "program": "dft", "known_error": "In our tests against measurements, in r²SCAN, electronic permittivities over 5, in transition metals' compounds, were typically 16% too high (12 crystals), and static ones from 20 to 40 were 16% off (20, mostly measured at room temperature)."}, "notes": ["In our tests on crystals that have gaps under 1.5 eV and no Pb or Bi, the electronic permittivity was up to 40% off.", "The indices and the reflectance, at normal incidence, hold well below the gap and above the vibrations, and the polarisability is by Clausius and Mossotti's relation. A single permittivity is a mean over directions, and the single index and the reflectance follow from the mean electronic permittivity. The principal indices are listed lowest first, and the birefringence is their spread.", "Tensors have x along a and y in the plane of a and b, and a Born tensor is that of the atom at its site's listed position, with a row for each direction of the field. An element's sites are numbered in the structure's order.", "The listed frequencies are harmonic, at Γ and transverse, with each degenerate set given once. Stability away from Γ wasn't calculated.", "The remaining notes are on the crystal's structure and ground state.", "The gap in r²SCAN is typically 20 to 30% too narrow, by our tests."], "values": {"static_permittivity": 25.1, "electronic_permittivity": 7.24, "ionic_permittivity": 17.9, "refractive_index": 2.69, "principal_refractive_indices": [2.573, 2.749, 2.749], "birefringence": 0.176, "reflectance_below_the_gap": 0.21, "electronic_polarisability_Å3_per_formula_unit": 9.35, "static_permittivity_tensor": [[28.0, 0, 0], [0, 28.0, 0], [0, 0, 19.3]], "electronic_permittivity_tensor": [[7.56, 0, 0], [0, 7.56, 0], [0, 0, 6.62]], "born_charges_e": [{"site": "Sr", "mean": 2.59, "tensor": [[2.39, 0, 0], [0, 2.39, 0], [0, 0, 2.98]]}, {"site": "Ti", "mean": 4.28, "tensor": [[4.81, 0, 0], [0, 4.81, 0], [0, 0, 3.21]]}, {"site": "N1", "mean": -3.9, "tensor": [[-5.07, 0, 0], [0, -5.07, 0], [0, 0, -1.58]]}, {"site": "N2", "mean": -2.96, "tensor": [[-2.14, 0, 0], [0, -2.14, 0], [0, 0, -4.61]]}], "infrared_active_frequencies_cm-1": [134, 155, 294, 424, 548, 699], "permittivity_that_each_adds": [5.58, 3.2, 0.19, 7.88, 0.06, 0.97], "other_optical_frequencies_cm-1": [113, 164, 245, 313, 320, 363, 647, 824], "highest_polar_longitudinal_frequency_cm-1": 848}, "structure": {"origin_choice": 2, "cell": {"a": 3.879, "c": 7.706}, "sites": [["Sr", "2c", 0.25, 0.25, 0.3382], ["Ti", "2c", 0.25, 0.25, 0.9132], ["N", "2a", 0.75, 0.25, 0], ["N", "2c", 0.25, 0.25, 0.6765]], "relaxed_in": "r²SCAN", "starting_structure": "a calculated one from the Materials Project"}, "ground_state": {"method": "r²SCAN", "program": "dft", "energy_above_hull_meV_per_atom": 0, "magnetic_order": "none"}, "notes_on_the_results": {"notes": ["Of the 17.9 that the ions add to the mean permittivity, 7.88 comes from the vibration at 424 cm⁻¹ (kinetic energy 67% N and 33% Ti), 5.58 from that at 134 cm⁻¹ (46% Sr, 34% Ti and 20% N) and 3.20 from that at 155 cm⁻¹ (45% Sr, 30% N and 25% Ti). The polar vibrations' mean frequency, weighted by what each adds and taken over inverse squares, is 190 cm⁻¹.", "The lowest optical vibration's kinetic energy is 96% Sr, and the highest one's 79% N and 21% Ti.", "The structure's symmetry forbids piezoelectricity."]}, "run_times": {"this_property": ["r²SCAN DFPT Γ-point phonons, permittivity and Born charges with their ground state (8 atoms, 192 k-points, 600-point k-mesh for the field's response in a reduced basis): 54 s on 16 vCPUs (AMD EPYC)."]}}